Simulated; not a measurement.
{"step": "Ti(cyclo[CCHCHCHCH])(N(CH3)2)3* → Ti(N(CH3)2)3* + cyclo[CCHCHCHCH]*", "face": "TiN(100)", "about": "Part of a network of reactions for the thermal atomic layer deposition of TiN on itself. The slab was cut from the crystal at rev-vdW-DF2's lattice (a = 4.230 Å), and is 6.4 Å thick, with its lowest 50% of atoms held and N and Ti outermost. In rev-vdW-DF2 it had the lowest surface energy of 6 endings with the film's own formula, of 6 low-index faces that aren't polar, each in its smallest cell. In rev-vdW-DF2's tests of this slab with Cl, CO and an adatom, a finer k-mesh than the energies' moved an energy of adsorption by up to 0.03 eV (1.4%), a wider cell (where the site was the same) by 0.010 eV (0.5%), and more held layers by 0.12 eV (6.2%), where the percentages are of those energies' mean size. Its low work function can bring the program's warning of density in the vacuum, but 7.5 Å more vacuum moved the energies of NH₃, NH₂ and Br by under 0.001 eV (0.1% of their binding). Vibrations are taken on a rigid slab, so by the reduced mass the stretch of a bond to one of its N, other than H's, can be a quarter or more too low.", "method": "Plane-wave PAW DFT in our DFT code. rev-vdW-DF2 made the structures and vibrations, from starts that learned potentials proposed, and r²SCAN+rVV10, optB88-vdW and RPBE are single points on those structures. optB88-vdW is close kin to rev-vdW-DF2, so their agreement shows little, and RPBE has no dispersion, so it binds large fragments too weakly. A star marks what is adsorbed. Each fragment is alone in its cell on a clean face, where a film that grows is crowded and rough. Energies are electronic, with no zero-point energy unless they say so. The slab is Ti60N60, with its lowest 60 atoms held, in a cell of 1.34 nm² by 25 Å, with a dipole correction. Its k-mesh is 2×2 shifted for structures and 2×2 shifted for energies, which are extrapolated from a Gaussian smearing of 0.2 eV. Each energy had a search for lower electronic states. rev-vdW-DF2's also tested for a magnet, and the other methods have spin only where it found one. Wavenumbers are with the slab held still, so by the reduced mass the stretch of a bond to one of its atoms is too low, by up to about half where that atom is much the lighter. Reactants and products are each at their lowest found, and apart, from runs that aren't among those timed here. Atoms count as bonded within 1.22 times the sum of their covalent radii plus 0.1 Å, and hollows of different stacking aren't told apart.", "search": "The learned potential PET-MAD began 32 scans, and refined the lowest, which it also tried at 24 other places. Another learned potential climbed from 32 copies of the lowest tops. DFT tried 3 of the lowest paths, and a lower one may exist. Moves between sites and conformers are taken to be faster than the step. One calculator jumped between all these structures, which is the likely cause of any warning on its trajectory's energy.", "known_errors": ["Against 15 barriers of small molecules on Ru, Rh, Ir and NiAl, derived from measurements (three are those of functionals that match molecular beams, one of them RPBE), the mean absolute error was 0.41 eV (46% of the mean size) in rev-vdW-DF2, 0.50 (55%) in r²SCAN+rVV10, 0.35 (39%) in optB88-vdW and 0.16 (18%) in RPBE. On average rev-vdW-DF2 put the 7 from the gas 0.56 eV (77%) too low, the 5 splittings on the surface 0.29 eV (31%) too low and the 3 recombinations 0.28 eV (22%) too high. In rev-vdW-DF2, 29 differences between them of over 0.2 eV (0.87 on average) were 58% off, and 86% had the right sign. So rev-vdW-DF2 missed our pass mark (0.2 eV and 25%, with differences under 50% off and 85% right in sign). RPBE met it. Trends between faces are barely tested. No measured case had a halogen, a precursor or a large ligand, or was on Mo or a silicide.", "In all 26 whole reactions that were checked against tabulated enthalpies (of metal halides, carbonyls and RuO₄), all four methods put the way from the gaseous precursor to the film too far uphill, by a mean 1.6 to 1.9 eV a molecule (47% to 57% of the mean size). Their spread doesn't show this error, and how it's shared among the steps is unknown.", "A random 162 steps were searched again on PET-MAD alone, about three times as hard and from another seed. In rev-vdW-DF2 its top was over 0.1 eV lower (about 14% of a typical barrier) in 24, and that much higher in 11. Only 10 of the lower ones were converged saddles that lead to the products, and those were at most 0.5 eV lower.", "As a test of the program alone, VASP made r²SCAN+rVV10 single points on the same structures for 1099 steps of smaller fragments without spin. Its barriers differed from our DFT code's by a mean 0.004 eV (0.6% of their mean size), and by at most 0.03."], "outcome": "On the lowest proposed path DFT found no saddle, and its products relaxed straight back to the reactants. The path may rise further, so the barrier is a lower bound for it. The top is no stationary point: DFT relaxed it with its reacting coordinates held where PET-MAD's path was highest, and with springs on any other bond within the adsorbate that was about to part.", "top_above_the_reactants_eV": {"r²SCAN+rVV10": 0.81, "optB88-vdW": 0.84, "RPBE": 1.18}, "reaction_energy_eV": {"rev-vdW-DF2": 0.92, "r²SCAN+rVV10": 0.93, "optB88-vdW": 0.94, "RPBE": 0.79, "range": "0.15 eV, 17% of their mean size (0.02 eV without RPBE)", "signs": "agree"}, "rates": {"about": "By transition-state theory, at kT/h over the highest in free energy of the top and the two sides, with no tunnelling, diffusion or count of equivalent paths. Where two fragments meet, a constant is per site, and is to be multiplied by both coverages. The adsorbate's atoms vibrate harmonically on a rigid slab, with imaginary modes and those under 50 cm⁻¹ raised to that, which understates the entropy of what is loosely bound.", "°C": [200, 300, 400], "forward": {"rev-vdW-DF2_zero_point_change_to_the_top_eV": -0.04, "rev-vdW-DF2_prefactor_over_the_top_at_300_°C_per_s": "2.7e+12", "log10_rate_constant_per_s": {"rev-vdW-DF2": [3.9, 5.5, 6.5], "r²SCAN+rVV10": [4.2, 5.7, 6.7], "optB88-vdW": [3.9, 5.4, 6.5], "RPBE": [0.2, 2.3, 3.9], "range": [4.0, 3.4, 2.8], "range_without_RPBE": [0.3, 0.3, 0.2]}}, "backward": {"rev-vdW-DF2_zero_point_change_to_the_top_eV": 0.02, "rev-vdW-DF2_prefactor_over_the_top_at_300_°C_per_s": "7.2e+11", "log10_rate_constant_per_s": {"rev-vdW-DF2": [12.6, 12.5, 12.4], "r²SCAN+rVV10": [13.0, 12.8, 12.7], "optB88-vdW": [12.7, 12.6, 12.5], "RPBE": [7.4, 8.2, 8.7], "range": [5.6, 4.6, 4.0], "range_without_RPBE": [0.4, 0.3, 0.3]}}}, "in_rev-vdW-DF2": {"apart": {"Ti(cyclo[CCHCHCHCH])(N(CH3)2)3*": "Ti to 1 N and 3 Ti; N to 1 Ti (×2); C to 1 Ti", "Ti(N(CH3)2)3*": "Ti to 1 N and 4 Ti; N to 1 Ti (×2)", "cyclo[CCHCHCHCH]*": "C to 1 Ti (×3)"}, "along_the_path": {"before": {"eV_against_the_top_on_the_structures_mesh": -0.36, "parting_Ti1–C29_Å": 2.29, "bonded": "Ti to 1 N and 4 Ti; N to 1 Ti (×2); C to 1 Ti"}, "top": {"eV_against_the_top_on_the_structures_mesh": 0.0, "parting_Ti1–C29_Å": 3.06, "bonded": "Ti to 1 N and 4 Ti; N to 1 Ti (×2); C to 1 Ti (×3)"}}, "at_the_top": {"bonds_to_the_slab_Å": {"Ti1–N(s)": [2.01], "Ti1–Ti(s)": [2.99, 2.99, 3.02, 3.11], "N15–Ti(s)": [2.2], "N24–Ti(s)": [2.2], "C29–Ti(s)": [2.27], "C30–Ti(s)": [2.66], "C36–Ti(s)": [2.64]}, "own_bonds_Å": {"Ti1–C2": 2.47, "Ti1–N6": 1.92, "C2–N6": 1.45, "N6–C7": 1.44, "Ti1–N15": 2.21, "C11–N15": 1.46, "N15–C16": 1.47, "Ti1–N24": 2.21, "C20–N24": 1.46, "N24–C25": 1.47, "C29–C30": 1.45, "C30–C32": 1.42, "C32–C34": 1.41, "C29–C36": 1.45, "C34–C36": 1.42}, "bader_charge_e": -1.05, "bader_charges_e": {"Ti1": 1.7, "C2": 0.3, "N6": -1.09, "C7": 0.34, "C11": 0.31, "N15": -1.15, "C16": 0.32, "C20": 0.31, "N24": -1.15, "C25": 0.32, "C29": -0.5, "C30": -0.17, "C32": -0.12, "C34": -0.12, "C36": -0.17}, "work_function_eV": {"clean": 3.18, "with_it": 3.3}, "d_band_centre_of_the_bonded_atoms_when_clean_eV": 0.79, "largest_move_of_a_slab_atom_Å": 0.21, "wavenumbers_cm-1": "44i 62 73 86 88 98 115 120 139 159 171 177 189 193 194 201 212 225 231 239 242 249 265 273 291 299 313 318 333 365 372 414 423 494 496 524 586 615 653 711 771 799 813 833 884 916 922 992 1015 1016 1035 1041 1045 1057 1058 1059 1095 1096 1102 1105 1106 1120 1123 1156 1192 1194 1230 1270 1311 1361 1362 1365 1377 1387 1388 1393 1407 1408 1414 1419 1425 1425 1427 1439 1440 1446 1452 1456 1498 2733 2774 2775 2793 2800 2833 2858 2873 2874 2876 2882 2886 2903 2979 3059 3061 3062 3069 3088 3105 3184 3188", "structure_Å": "Ti1 0.00 0.00 2.10; C2 -0.46 -0.77 4.41; H3 0.11 0.18 4.26; H4 0.20 -1.42 5.02; H5 -1.34 -0.50 5.02; N6 -0.83 -1.38 3.14; C7 -1.56 -2.61 3.32; H8 -1.83 -3.05 2.34; H9 -0.98 -3.36 3.88; H10 -2.50 -2.44 3.89; C11 -1.92 2.48 2.83; H12 -2.85 3.03 2.55; H13 -1.93 2.42 3.94; H14 -1.06 3.06 2.53; N15 -1.88 1.16 2.23; C16 -3.06 0.45 2.74; H17 -3.06 0.42 3.85; H18 -3.99 0.99 2.45; H19 -3.11 -0.58 2.36; C20 3.09 -0.53 2.85; H21 4.02 -1.06 2.53; H22 3.04 -0.61 3.95; H23 3.16 0.52 2.59; N24 1.90 -1.12 2.23; C25 1.83 -2.49 2.73; H26 1.81 -2.51 3.84; H27 0.96 -3.02 2.35; H28 2.75 -3.06 2.44; C29 1.58 2.62 2.17; C30 1.07 3.97 2.34; H31 0.03 4.28 2.40; C32 2.12 4.89 2.57; H33 2.00 5.95 2.79; C34 3.33 4.17 2.56; H35 4.33 4.56 2.78; C36 3.01 2.81 2.33; H37 3.77 2.03 2.37; Ti(s) -1.79 1.20 0.03; Ti(s) 1.19 1.98 0.02; Ti(s) -1.06 -1.76 -0.10; Ti(s) 1.90 -1.02 0.03; N(s) 0.06 0.10 0.09; Ti(s) 0.44 4.81 -0.10; Ti(s) 4.04 2.65 -0.09"}}, "notes": ["Whatever has over nine atoms other than H is in a wider cell than the rest. Each energy is taken against its own cell's clean slab.", "In rev-vdW-DF2, r²SCAN+rVV10, optB88-vdW the top lies below the reactants or the products, so the barrier is only the rise to the higher of those."], "run_times": ["a search for a fragment's poses with the learned potential PET-MAD (157 atoms): 1,697 s on 16 vCPUs (AMD EPYC).", "a search for a step's saddles with the learned potential PET-MAD (157 atoms): 2,816 s on 16 vCPUs (AMD EPYC).", "rev-vdW-DF2 search for a saddle and its ends in our DFT code, with the learned potential PET-MAD choosing the steps (157 atoms): 2,848 s on 16 vCPUs (AMD EPYC).", "rev-vdW-DF2 relaxation of a slab in our DFT code (120 atoms): 53 s on 16 vCPUs (AMD EPYC).", "rev-vdW-DF2 single point on a slab in our DFT code, with a search for lower electronic states, 3 runs (120 to 157 atoms): 85 to 949 s each on 16 vCPUs (AMD EPYC, Intel Xeon).", "r²SCAN+rVV10 single point on a slab in our DFT code, with a search for lower electronic states, 2 runs (120 to 157 atoms): 297 to 642 s each on 16 vCPUs (Intel Xeon).", "optB88-vdW single point on a slab in our DFT code, with a search for lower electronic states, 2 runs (120 to 157 atoms): 63 to 68 s each on 16 vCPUs (AMD EPYC).", "RPBE single point on a slab in our DFT code, with a search for lower electronic states, 2 runs (120 to 157 atoms): 45 to 56 s each on 16 vCPUs (Intel Xeon).", "searches for saddles and their ends with a learned potential, and not DFT (157 atoms): 35 s on one shared H100.", "rev-vdW-DF2 force constants of an adsorbate by finite differences in our DFT code, 7 runs (157 atoms): 726 to 4,073 s each on 16 vCPUs (AMD EPYC, Intel Xeon)."]}